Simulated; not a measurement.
{"fragment": "SiClCH3", "formula": "SiCH3Cl", "face": "tetragonal MoSi₂(112)", "about": "Part of a network of reactions for the thermal atomic layer deposition of MoSi2 on itself. The slab was cut from the crystal at rev-vdW-DF2's lattice (a = 3.215, c = 7.867 Å), and is 8.3 Å thick, with its lowest 57% of atoms held and Si outermost. In rev-vdW-DF2 it had the lowest surface energy of 19 endings of 9 low-index faces that aren't polar, each in its smallest cell, at chemical potentials midway between those of the film's equilibria with its two neighbouring solids. In rev-vdW-DF2's tests of this slab with Cl, CO and an adatom, a finer k-mesh than the energies' moved an energy of adsorption by up to 0.02 eV (1.8%), a wider cell (where the site was the same) by 0.03 eV (2.3%), and more held layers by 0.09 eV (7.4%), where the percentages are of those energies' mean size. Its outer atoms shift off their symmetric places, in patterns that lie within 0.02 eV a cell of one another. The film is taken to be this form of the crystal, though it may grow in another, or be amorphous.", "method": "Plane-wave PAW DFT. rev-vdW-DF2 made the structures and vibrations, from starts that learned potentials proposed, and r²SCAN+rVV10, optB88-vdW and RPBE are single points on those structures. optB88-vdW is close kin to rev-vdW-DF2, so their agreement shows little, and RPBE has no dispersion, so it binds large fragments too weakly. A star marks what is adsorbed. Each fragment is alone in its cell on a clean face, where a film that grows is crowded and rough. Energies are electronic, with no zero-point energy unless they say so. The slab is Mo24Si60, with its lowest 48 atoms held, in a cell of 1.24 nm² by 25 Å, with a dipole correction. Its k-mesh is 2×2 shifted for structures and 3×3 for energies, which are extrapolated from a Gaussian smearing of 0.2 eV. Each energy had a search for lower electronic states. rev-vdW-DF2's also tested for a magnet, and the other methods have spin only where it found one. Free molecules and solids were relaxed in rev-vdW-DF2 too, in cells and meshes of their own, and each method has one cutoff for them and the slab. Atoms count as bonded within 1.22 times the sum of their covalent radii plus 0.1 Å, and hollows of different stacking aren't told apart. Wavenumbers are with the slab held still, so by the reduced mass the stretch of a bond to one of its atoms is too low, by up to about half where that atom is much the lighter.", "search": "The learned potential PET-MAD relaxed 112 starts, which were made by docking it at random sites. It then tried 64 changes to the lowest. Another learned potential relaxed 144 more starts. DFT relaxed 5 of the proposed structures.", "known_errors": ["Against 9 binding energies of H, O and small molecules on Ru, Rh and Ir, derived from measurements, the mean absolute error was 0.33 eV (29% of the mean size) in rev-vdW-DF2, 0.49 (43%) in r²SCAN+rVV10, 0.33 (29%) in optB88-vdW and 0.29 (25%) in RPBE. In rev-vdW-DF2, all of them were too strong. RPBE's error is mostly that of NH₃ and two alkanes, which it binds too weakly or not at all. In rev-vdW-DF2, 7 differences between them of over 0.2 eV (0.61 on average) were 25% off, and 100% had the right sign. So rev-vdW-DF2 missed our pass mark (0.2 eV and 25%, with differences under 50% off and 85% right in sign). Trends between faces are barely tested. No measured case had a halogen, a precursor or a large ligand, or was on Mo or a compound.", "A random 75 early fragments were searched again, about three times as hard and from another seed. In rev-vdW-DF2 that found a state over 0.1 eV lower (3% of a mean formation energy) in 6 of them, by at most 0.8 eV. The larger ones among them had had about 50 to 65 starts on PET-MAD, where later ones have 112."], "first_starts_that_became_something_else_on_PET-MAD": {"SiCH3* + Cl*": 13}, "formation_energy_eV": {"reaction": "CH4(g) + SiH4(g) + HCl(g) → SiClCH3* + 3 H2(g)", "rev-vdW-DF2": -1.37, "r²SCAN+rVV10": -1.42, "optB88-vdW": -1.36, "RPBE": -0.52, "range": "0.90 eV, 77% of their mean size (0.06 eV without RPBE)", "signs": "agree"}, "in_rev-vdW-DF2": {"bonded": "Si to 1 Mo and 1 Si", "bonds_to_the_slab_Å": {"Si5–Si(s)": [2.28], "Si5–Mo(s)": [2.58]}, "own_bonds_Å": {"C1–H2": 1.1, "C1–H3": 1.1, "C1–H4": 1.1, "C1–Si5": 1.88, "Si5–Cl6": 2.12}, "bader_charge_e": 0.06, "bader_charges_e": {"C1": -0.72, "H2": 0.02, "H3": 0.03, "H4": 0.02, "Si5": 1.46, "Cl6": -0.76}, "work_function_eV": {"clean": 4.58, "with_it": 4.63}, "d_band_centre_of_the_bonded_atoms_when_clean_eV": -0.28, "largest_move_of_a_slab_atom_Å": 0.25, "wavenumbers_cm-1": "44 73 116 125 173 195 231 292 465 689 755 779 1225 1389 1398 2930 3004 3023", "poses_and_their_eV_above_it_on_the_structures_mesh": [["Si to 1 Mo and 1 Si", 0.0], ["Si to 1 Mo and 1 Si", 0.03], ["Si to 2 Si", 0.07], ["Si to 2 Si", 0.16]], "structure_Å": "C1 0.00 0.00 2.58; H2 -0.90 0.39 2.07; H3 -0.30 -0.56 3.47; H4 0.62 0.85 2.89; Si5 0.98 -1.10 1.41; Cl6 2.51 -1.94 2.61; Mo(s) 1.41 -0.75 -1.11; Si(s) -0.12 -2.66 0.15"}, "run_times": ["a search for a fragment's poses with the learned potential PET-MAD (90 atoms): 559 s on 16 vCPUs (AMD EPYC).", "relaxations with a learned potential, and not DFT (90 atoms): 9 s on one shared H100.", "rev-vdW-DF2 relaxation of a slab, 6 runs (84 to 90 atoms): 23 to 182 s each on 16 vCPUs (AMD EPYC).", "rev-vdW-DF2 single point on a slab, with a search for lower electronic states, 3 runs (84 to 90 atoms): 16 to 236 s each on 16 vCPUs (AMD EPYC).", "r²SCAN+rVV10 single point on a slab, with a search for lower electronic states, 2 runs (84 to 90 atoms): 92 to 123 s each on 16 vCPUs (AMD EPYC).", "optB88-vdW single point on a slab, with a search for lower electronic states, 2 runs (84 to 90 atoms): 29 to 60 s each on 16 vCPUs (AMD EPYC).", "RPBE single point on a slab, with a search for lower electronic states, 2 runs (84 to 90 atoms): 38 to 41 s each on 16 vCPUs (AMD EPYC).", "rev-vdW-DF2 force constants of an adsorbate by finite differences in the DFT code (90 atoms): 563 s on 16 vCPUs (AMD EPYC)."]}